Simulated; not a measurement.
{"property": "migration barrier of a dopant or an impurity", "host": "InGaAs2", "host_structure": "ordered zinc-blende", "guest": "Au", "defect": "interstitial Au", "charge": 1, "unpaired_electrons": 0, "choice_of_charge": "A rough first look in r²SCAN tried the charges +1, 0 and −1. This one was taken as the lowest of those over part of the gap. It needn't be the stable one at a given Fermi level.", "definition": "The highest point of the lowest path that was found on which the guest can travel without end in at least one direction, counted from the defect's lowest form (a form is a relaxed local minimum), at a fixed charge and spin. As for diffusion in equilibrium, the path needn't pass through that form, though a guest that starts there has to get out of it first. The guest may take a host atom's site while that atom stays beside it (within 3.3 Å for the lowest form, unless the path has a lower one, and about 4.7 Å on the way, or 0.3 Å more in the larger cell). It leaves out the energy to form the defect, and any trapping at others.", "method": "Plane-wave PAW DFT in our DFT code, on the host's r²SCAN lattice, with the supercell fixed and all atoms free. Forms were relaxed from many starts and joined by climbing-image elastic bands, in r²SCAN at 420 eV, in 64 sites with 2×2×2 k-points. The search then went on from its low forms and hops in 144 sites with one mean-value k-point. In all it took 126 relaxations and 96 bands in r²SCAN. r²SCAN's barrier is from single points on the deciding structures, at 520 eV with 2×2×2 k-points. HSE06's adds to each of those the change from r²SCAN to HSE06 in the 64-site cell, where both relaxed the forms and the bands. HSE06 had no search of its own. The barrier has no spin polarisation. Single points at 420 eV, with the searches' k-points, then tested the lowest form and the highest saddle against r²SCAN's triplet and, if that lay under 2.5 eV above, against a start with opposite spins. Warnings about magnetism can come from those. A charged cell has a uniform background, and no correction, which would nearly cancel in a barrier. There is no zero-point, thermal, spin–orbit or added dispersion term.", "known_errors": "Against measured barriers of interstitials, r²SCAN missed 13 in covalent semiconductors, mostly silicon, by 0.11 eV on average (at worst 0.75 too low); 5 of H, Li and He in TiO₂, SnO₂ and In₂O₃ by 0.42 eV on average (at worst 1.15 too low); and 10 loosely measured ones, most in nitrides, by 0.43 eV on average (at worst 1.15 too low). HSE06 did about as well. None was of a halogen or in HfO₂, ZrO₂ or Al₂O₃, and a measured barrier can include trapping or be along a harder direction. The search can miss a lower form or path. A second one, with other random starts and twice the effort, moved 3 of 97 barriers by over 0.1 eV. VASP, on the same structures, came within 0.02 eV of 18 r²SCAN barriers of closed-shell defects in hosts with a gap, on average, and 0.11 at worst.", "migration_barrier_eV": {"r2SCAN": 0.48, "HSE06": 0.4}, "r2SCAN_barrier_is_for_travel": "within the (0 0 1) plane", "directions": {"about": "These are r²SCAN's as relaxed, and those by extent count from form A. Directions and planes are in the conventional cell, and stand for their equivalents, which together may span more dimensions than one path does. All but the lowest had a lighter search, and so are upper bounds.", "r2SCAN_barriers_by_extent_of_travel_eV": {"within the (0 0 1) plane": 0.47, "in all three dimensions": 0.52}}, "path": {"about": "Structures and energies here are r²SCAN's as relaxed, before the final single points, and energies count from form A. A letter stands for all of a form's copies by symmetry, and a hop may be taken either way. Up to five of the lowest forms are listed, with those on the path. Other atoms than those named may lie well off their sites.", "forms": {"A": {"r2SCAN_energy_eV": 0.0, "is": "Au between the sites. Nearest to the guest are 1 Ga at 2.36 Å and 2 As at 2.42 Å."}, "B": {"r2SCAN_energy_eV": 0.04, "is": "Au between the sites. Nearest to the guest are 2 As at 2.41 to 2.52 Å and 1 Ga at 2.42 Å."}, "C": {"r2SCAN_energy_eV": 0.15, "is": "Au between the sites. Nearest to the guest are 3 As at 2.58 to 2.65 Å, 1 Ga at 2.60 Å and 2 In at 2.73 Å."}, "D": {"r2SCAN_energy_eV": 0.15, "is": "Au between the sites. Nearest to the guest are 3 As at 2.55 to 2.57 Å, 2 Ga at 2.59 to 2.60 Å and 1 In at 2.71 Å."}, "E": {"r2SCAN_energy_eV": 0.16, "is": "Au between the sites. Nearest to the guest are 2 As at 2.44 to 2.60 Å, 1 Ga at 2.44 Å and 2 In at 2.98 to 3.04 Å."}}, "hops": [{"hop": 1, "between": ["A", "A"], "largest_moves": "Au by 2.2 Å and Ga by 1.2 Å", "r2SCAN_energies_along_it_eV": [0.0, 0.04, 0.04, 0.25, 0.47, 0.24, 0.04, 0.04, 0.0], "is_the_highest": true}, {"hop": 2, "between": ["A", "A"], "largest_moves": "Au by 2.0 Å", "r2SCAN_energies_along_it_eV": [0.0, 0.04, 0.1, 0.15, 0.06, 0.04, 0.0]}], "a_sequence_of_hops_that_repeats": [1, 2], "at_the_highest_saddle": "Nearest to the guest are 1 As at 2.42 Å, 1 Ga at 2.42 Å, 1 Ga at 2.86 Å and 2 As at 2.91 to 2.92 Å.", "in_HSE06": "Its value is from another path than this one, which comes close in r²SCAN."}, "r2SCAN_as_relaxed_by_sites_in_the_supercell_eV": {"64": 0.46, "144": 0.47, "64, for the larger cell's form and saddle": 0.47}, "structures": {"about": "The cells are the host's r²SCAN ones. The atoms are those within 4.5 Å of the guest, in Å from it, as r²SCAN relaxed them. The saddle needn't lie beside the lowest form.", "space_group": "P-4m2 (115)", "conventional_cell_ang": [[4.153, 0.0, 0.0], [0.0, 4.153, 0.0], [0.0, 0.0, 5.924]], "supercell_ang": [[12.458, 0.0, 11.847], [0.0, 12.458, 11.847], [0.0, -12.458, 11.847]], "lowest_form": ["Au 0.00 0.00 0.00", "Ga 1.67 1.68 0.00", "As 1.13 -1.40 1.63", "As -1.40 1.13 -1.63", "In -1.07 -1.05 -3.05", "In -1.05 -1.07 3.05", "Ga 1.10 -3.25 0.03", "Ga -3.25 1.10 -0.03", "As -3.07 -0.98 1.35", "As -0.98 -3.07 -1.35", "As 3.44 1.17 -1.48", "As 1.16 3.45 1.48", "Ga -3.07 -3.07 0.00", "In -1.02 3.13 2.94", "In 3.13 -1.02 -2.95"], "highest_saddle": ["Au 0.00 0.00 0.00", "As 0.97 0.00 -2.21", "Ga -2.41 0.00 -0.26", "Ga 2.81 0.00 -0.56", "As -1.77 -2.12 0.92", "As -1.78 2.12 0.92", "In 0.43 -2.04 2.45", "In 0.43 2.04 2.45", "As 2.53 2.06 0.84", "As 2.53 -2.06 0.84", "As 0.42 0.00 4.09", "In 0.45 -2.18 -3.53", "In 0.45 2.18 -3.53", "As -4.01 0.00 -1.99"]}, "warnings_in_any_run_including_those_set_aside": {"cutoff_below_recommended": "The cutoff of 420 eV is below the recommended 500 eV.", "lost_moment": "An atom or the cell lost its initial magnetic moment.", "barrier_in_doubt": "The path is highest at an end point, so it has no barrier, to the accuracy of force_tolerance.", "neb_end_point": "The last end point is at least 0.015 eV higher than another geometry on the same side of the energy maximum, so the barrier from this end point is underestimated."}, "run_times": ["a first look at one charge, with several r²SCAN relaxations side by side, in our DFT code (65 atoms): 1,276 s on 16 vCPUs (AMD EPYC).", "a stretch of the search, which is many r²SCAN relaxations and elastic bands, in our DFT code, 10 runs (65 to 145 atoms): 629 to 6,621 s each on 16 vCPUs (AMD EPYC).", "r²SCAN single point, in our DFT code, 2 runs (65 atoms): 87 to 92 s each on 16 vCPUs (AMD EPYC).", "r²SCAN single point, at the higher cutoff and on the finer mesh, in our DFT code, 6 runs (145 atoms): 285 to 419 s each on 16 vCPUs (AMD EPYC).", "relaxations in r²SCAN and then in HSE06, in our DFT code, 3 runs (65 atoms): 457 to 591 s each on 16 vCPUs (AMD EPYC).", "elastic bands in r²SCAN and then in HSE06, with their ends' relaxations, in our DFT code, 3 runs (65 atoms): 1,625 to 1,729 s each on 16 vCPUs (AMD EPYC).", "elastic bands in r²SCAN and then in HSE06, with their ends' relaxations, in our DFT code, 3 runs (65 atoms): 1,217 to 1,847 s each on 32 vCPUs (AMD EPYC).", "HSE06 single point, in our DFT code (65 atoms): 402 s on 16 vCPUs (AMD EPYC).", "r²SCAN single points that test a closed shell against spin-polarised states, in our DFT code (145 atoms): 742 s on 16 vCPUs (AMD EPYC).", "r²SCAN and HSE06 single points that test a closed shell against spin-polarised states, in our DFT code, 2 runs (65 atoms): 2,287 to 2,320 s each on 16 vCPUs (AMD EPYC)."]}